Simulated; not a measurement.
{"formula": "Fe(CF3SO3)2·6H2O", "space_group": "P-1", "property": "Bader charges", "method": {"name": "r²SCAN+U+rVV10 (U = 2.5 eV on Fe), with Bader's analysis of the density", "program": "our DFT code", "known_error": "In our tests on over 100 crystals, our DFT code's and VASP's mean charges of an element differed by 0.01 e in the median, and by about 0.3 e at most, in perchlorates, where our DFT code's match a calculation with all the electrons."}, "notes": ["Sites are numbered by element in the order of the structure's list, and are given only where an element's atoms differ by 0.05 e or more.", "A Bader charge is not an oxidation state: in a salt it's usually smaller, and in an alloy it also counts how the atoms share the space.", "Our own script averages the atoms' charges, and gives any maximum of the density on a bond between two like atoms of a non-metal or metalloid to those atoms.", "The remaining notes are on the crystal's structure and ground state.", "In our tests on oxides, the gap in r²SCAN with a U missed measured ones by 0.5 eV on average, and was about as often too wide as too narrow.", "r²SCAN+U+rVV10 can choose the wrong magnetic order, or give one to a crystal that really has none.", "With a U, an order of the d orbitals can distort a crystal far more than it really does."], "caution": "The crystal's structure or ground state is in some doubt; see the notes after the results.", "structure": {"cell": {"a": 6.47, "b": 6.602, "c": 9.273, "alpha": 74.31, "beta": 69.9, "gamma": 88.3}, "sites": [["Fe", "1a", 0, 0, 0], ["H", "2i", 0.0935, 0.4171, 0.8253], ["H", "2i", 0.1215, 0.814, 0.7714], ["H", "2i", 0.1343, 0.1776, 0.1803], ["H", "2i", 0.1368, 0.6543, 0.1739], ["H", "2i", 0.437, 0.9137, 0.8962], ["H", "2i", 0.4423, 0.1603, 0.8452], ["C", "2i", 0.2729, 0.237, 0.4565], ["S", "2i", 0.4468, 0.3991, 0.2564], ["O", "2i", 0.0006, 0.9035, 0.8007], ["O", "2i", 0.0361, 0.6801, 0.1144], ["O", "2i", 0.3287, 0.6187, 0.7438], ["O", "2i", 0.3458, 0.0328, 0.9058], ["O", "2i", 0.3685, 0.6096, 0.2485], ["O", "2i", 0.3972, 0.2992, 0.1484], ["F", "2i", 0.0613, 0.2695, 0.4779], ["F", "2i", 0.3039, 0.0341, 0.4658], ["F", "2i", 0.3254, 0.2878, 0.5694]], "relaxed_in": "r²SCAN+U+rVV10 (U = 2.5 eV on Fe)", "starting_structure": "a measured one from the Crystallography Open Database"}, "values": {"mean_charges_e": {"Fe": 1.57, "H": 0.64, "C": 1.87, "S": 3.46, "O": -1.32, "F": -0.67}, "charges_of_unlike_sites_e": {"O1": -1.25, "O2": -1.25, "O3": -1.39, "O4": -1.27, "O5": -1.39, "O6": -1.39}, "mean_basin_volumes_Å3": {"Fe": 9.6, "H": 1.8, "C": 3.2, "S": 4.9, "O": 17.5, "F": 15.2}}, "ground_state": {"method": "r²SCAN+U+rVV10", "program": "our DFT code", "energy_above_hull_meV_per_atom": 122, "magnetic_order": "ferromagnetic", "kind_of_order_is_decided_in_this_method": false}, "notes_on_the_results": {"notes": ["The basins leave out 2% of the cell, where the density is under 0.001 electrons per bohr³.", "The remaining notes are on the crystal's structure and ground state.", "Its volume ends 13% smaller than in the measured structure from which it began. The calculation leaves out thermal and zero-point expansion.", "The crystal's relaxation began in space group C2/m with 35 atoms in the primitive cell, and didn't keep that symmetry.", "The magnetic order is undecided, since the lowest states are too close to rank with confidence."]}, "run_times": {"this_property": ["Our DFT code, r²SCAN+U+rVV10 single point with Bader charges (70 atoms, 60 k-points, spin-polarised): 6.3 min on 16 vCPUs (Intel Xeon)."]}}